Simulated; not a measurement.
{"formula": "CuZnPdO4", "space_group": "Imma", "property": "Bader charges", "method": {"name": "r²SCAN+U (U = 3 eV on Cu), with Bader's analysis of the density", "program": "our DFT code", "known_error": "In our tests on over 100 crystals, our DFT code's and VASP's mean charges of an element differed by 0.01 e in the median, and by about 0.3 e at most, in perchlorates, where our DFT code's match a calculation with all the electrons."}, "notes": ["Sites are numbered by element in the order of the structure's list, and are given only where an element's atoms differ by 0.05 e or more.", "A Bader charge is not an oxidation state: in a salt it's usually smaller, and in an alloy it also counts how the atoms share the space.", "Our own script averages the atoms' charges, and gives any maximum of the density on a bond between two like atoms of a non-metal or metalloid to those atoms.", "The remaining notes are on the crystal's structure and ground state.", "In our tests on ten oxides and oxychlorides of divalent Cu, the gap in r²SCAN with a U missed measured ones by 0.4 eV on average, and was from 1.0 too narrow to 0.4 too wide.", "r²SCAN+U can choose the wrong magnetic order, or give one to a crystal that really has none.", "Where Cu is beyond divalent, the gap and the moments can be false: r²SCAN with a U gave both to LaCuO₃, whose films are paramagnetic metals (Wang et al., arXiv:2504.07369, 2025)."], "structure": {"cell": {"a": 5.699, "b": 5.957, "c": 8.983}, "sites": [["Cu", "4c", 0.25, 0.25, 0.25], ["Zn", "4e", 0, 0.25, 0.6568], ["Pd", "4a", 0, 0, 0], ["O", "8h", 0, 0.0257, 0.223], ["O", "8i", 0.2351, 0.25, 0.9869]], "relaxed_in": "r²SCAN+U (U = 3 eV on Cu)", "starting_structure": "a calculated one from the Alexandria database"}, "values": {"mean_charges_e": {"Cu": 1.23, "Zn": 1.35, "Pd": 1.5, "O": -1.02}, "charges_of_unlike_sites_e": {"O1": -1.07, "O2": -0.97}, "mean_basin_volumes_Å3": {"Cu": 9.0, "Zn": 10.8, "Pd": 10.7, "O": 11.4}}, "ground_state": {"method": "r²SCAN+U", "program": "our DFT code", "energy_above_hull_meV_per_atom": 0, "magnetic_order": "antiferromagnetic"}, "run_times": {"this_property": ["Our DFT code, r²SCAN+U single point with Bader charges (28 atoms, 192 k-points, spin-polarised): 2.3 min on 16 vCPUs (AMD EPYC)."]}}